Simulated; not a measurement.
{"title": "Diffusion of Pt through Ni₂Al₃, by Al vacancies", "series": ["Guests in Ni₂Al₃, on the Al site", "Pt in intermetallic compounds, on a host atom's site"], "method": "Plane-wave PAW DFT in our DFT code, in a neutral periodic cell of the ideal crystal, of fixed size, at 0 K, with no zero-point energy or spin–orbit coupling. The learned potential PET-MAD-S 1.6 proposed starting structures, and gives none of the values. r²SCAN relaxed them with quicker settings: a 2×2×2 k-mesh, a smearing of 0.2 eV, coarser grids, larger cores for a host's late metals, and plane waves that fade out around 390 eV. r²SCAN's energies are single points at those structures, on a 6×6×6 mesh (interpolated from a coarser one) with that cutoff at 570 eV and a search for lower electronic and magnetic states, and are extrapolated from a smearing of 0.1 eV to none. PBEsol, RPBE and optB86b-vdW gave single points on the coarse mesh, with spin only where r²SCAN has moments and with those structures stretched to each one's own lattice, and take r²SCAN's correction for the mesh.", "search": "The potential found 35 forms and tried 115 paths between them. r²SCAN then made 25 relaxations, screened the saddles that could matter by single points, and made 9 climbing-image elastic bands, from bent starts. No saddle's vibrations were calculated. The search allows one vacancy, within 5.2 Å of the guest, and at most one host atom on a wrong site, so it leaves out clusters of vacancies. This is diffusion through the perfect lattice, while in a real film grain boundaries are often much faster.", "definitions": "The migration barrier is the highest saddle of the lowest path found on which the guest can travel without end, over the defect's lowest form. The pair has to travel as a whole, so the vacancy must also get round the guest, or leave it and come back. A binding energy is positive where the two attract. The activation energies are the highest saddle over the lone guest on its site, with and without the cost of making the vacancy, and hold at low temperature while few guests are paired. But where a vacancy costs less than the binding energy, most guests on these sites are paired in equilibrium, so the one with equilibrium vacancies counts from the pair, and equals the migration barrier. Clusters aren't allowed for. A guest that prefers another sort of site has to pay that difference too. A removed host atom goes to a reservoir at either of two limits. Each is where the host meets that pure element (face-centred cubic Ni; face-centred cubic Al) or, if that comes first, where the other element's vacancies cost nothing. Each method has its own limits, which are named as in r²SCAN. These are outer bounds, which ignore antisites, the host's other compounds and any that the guest would form. A relaxation volume is by how much the defect would swell the crystal at a fixed shape (which the bulk modulus also assumes), and directions are on the conventional cell's three axes.", "known_errors": "Against measurements, the main method's activation energies with equilibrium vacancies, taken at a pure element's chemical potential or midway between the two and not at these records' narrower limits, were 51% off on average (2.25 eV, and at worst 101% too high, for Mo in MoSi₂) for 10 cases in TiC, ZrC, NbC, NiAl, MoSi₂, TiSi₂, CoSi₂ and TiN, and 9 were too high. That misses our mark for the values. The other functionals erred alike. The cell's size and the search's limits explain a part. The rest, which wasn't tested, is probably that real samples are off stoichiometry, and diffuse by clusters of defects or along boundaries. So diffusion in a real film may be many decades faster. The barrier wasn't checked apart from the other terms. In tests, a final mesh 1.6 times as dense moved 9 barriers by 0.01 eV on average (0.4% of their size, and 0.03 eV at most), and 21 vacancies' formation energies by 0.03 eV on average (1.4% of their size, and 0.13 eV at most). Cells of twice the size moved 14 barriers by 0.09 eV on average (3.0% of their size, and 0.39 eV at most), and 12 vacancies' formation energies by 0.07 eV on average (2.3% of their size, and 0.29 eV at most). VASP in our DFT code's place moved 7 barriers by 0.01 eV on average (0.3% of their size, and 0.02 eV at most), and 4 vacancies' formation energies by 0.01 eV on average (0.3% of their size, and 0.02 eV at most). The search can miss a lower path or form. Of 53 routes that a test searched again, twice as hard and with other potentials, 4 ended with a saddle or a resting form over 0.1 eV lower, and 2 with one that much higher, by up to 23% of the barrier. Binding energies are less sure in proportion. The denser mesh moved 7 of them by 0.03 eV on average (9% of their size, and 0.06 eV at most), and the larger cells moved 10 by 0.04 eV (10%, and 0.14 eV at most).", "doubts": ["Some of these results are doubtful; see the notes after them."], "host": {"name": "Ni₂Al₃", "structure": "Ni₂Al₃ type", "space_group": "P-3m1 (164)", "r²SCAN lattice constants, Å": [4.005, 4.005, 4.869], "r²SCAN bulk modulus, GPa": 145, "supercell": "90 sites, at least 11.96 Å from their images", "formation energy, eV per atom": {"r²SCAN": -0.64, "PBEsol": -0.62, "RPBE": -0.6, "optB86b-vdW": -0.62}, "r²SCAN mean Bader charges, e": {"Ni": -2.75, "Al": 1.83}, "r²SCAN chemical potentials, in eV from the pure elements'": {"Ni-rich": {"Ni": 0.0, "Al": -1.07}, "Al-rich": {"Ni": -1.6, "Al": 0.0}}}, "values": {"migration barrier, eV": {"r²SCAN": 1.46, "PBEsol": 1.5, "RPBE": 1.3, "optB86b-vdW": 1.42}, "vacancy's formation energy, eV": {"against pure Al": {"r²SCAN": 3.22, "PBEsol": 3.15, "RPBE": 2.77, "optB86b-vdW": 2.96}, "Ni-rich": {"r²SCAN": 2.15, "PBEsol": 2.12, "RPBE": 1.78, "optB86b-vdW": 1.93}, "Al-rich": {"r²SCAN": 3.22, "PBEsol": 3.15, "RPBE": 2.77, "optB86b-vdW": 2.96}}, "activation energy with equilibrium vacancies, eV": {"Ni-rich": {"r²SCAN": 3.19, "PBEsol": 3.02, "RPBE": 2.66, "optB86b-vdW": 2.82}, "Al-rich": {"r²SCAN": 4.26, "PBEsol": 4.05, "RPBE": 3.65, "optB86b-vdW": 3.85}}, "binding energy of the lowest pair, eV": {"r²SCAN": 0.42, "PBEsol": 0.6, "RPBE": 0.42, "optB86b-vdW": 0.53}, "activation energy at a fixed concentration of vacancies, eV": {"r²SCAN": 1.04, "PBEsol": 0.9, "RPBE": 0.88, "optB86b-vdW": 0.89}, "the path's highest hop that moves the guest": {"in which": "the guest moves 2.27 Å", "its top over the lowest pair, eV": {"r²SCAN": 1.41, "PBEsol": 1.36, "RPBE": 1.2, "optB86b-vdW": 1.27}}, "directions": "That barrier is for travel within the (0 0 1) plane or any equivalent. A vacancy that goes further than 5.2 Å from the guest wasn't tried, and might open more directions at that barrier.", "migration barrier in all three dimensions (an upper bound), eV": {"r²SCAN": 2.27, "PBEsol": 2.33, "RPBE": 2.06, "optB86b-vdW": 2.2}, "agreement": "r²SCAN, PBEsol, RPBE and optB86b-vdW put the migration barrier from 1.30 to 1.50 eV, a spread of 14% of r²SCAN's value."}, "rates": {"about": "Each is log₁₀ of a rate in s⁻¹, as ν exp(−E/kT) with that functional's energy. ν is 4.4 THz, the frequency in a sine-shaped well of the limiting hop's r²SCAN height, length and mass. That leaves out the entropy and the number of equivalent hops, which can add two or more decades, and an error of 0.1 eV is 0.75 decades at 400 °C.", "one pair's passages over the highest saddle": {"100 °C": {"r²SCAN": -7.0, "PBEsol": -7.6, "RPBE": -4.9, "optB86b-vdW": -6.5}, "400 °C": {"r²SCAN": 1.7, "PBEsol": 1.4, "RPBE": 2.9, "optB86b-vdW": 2.0}, "800 °C": {"r²SCAN": 5.8, "PBEsol": 5.6, "RPBE": 6.5, "optB86b-vdW": 6.0}}}, "the lowest form, in r²SCAN": {"form": "The guest is on a site of Al, 0.15 Å from its centre. Empty or shared site: Ni (2.4 Å from the guest). An atom of Ni (3.9 Å from the guest) stands on a site of Al.", "guest's nearest atoms' distances, Å": {"Al": [2.52, 2.57, 2.63, 2.66, 2.66, 2.94], "Ni": [2.55, 2.55, 2.63, 2.66]}, "guest's Bader charge, e": -2.09, "guest's Bader volume, Å³": 27.2, "guest's moment, μB": 0.0, "relaxation volume, Å³": -7.6, "atoms around the guest (x y z from it, Å)": "Al -1.95 0.92 1.31; Ni 0.09 -0.09 2.54; Ni 0.11 -0.14 -2.54; Al -1.92 -1.00 -1.39; Al 2.00 1.01 1.38; Ni 2.14 1.09 -1.08; Al 0.08 -2.28 1.36; Al 0.01 2.11 -1.63; Ni 0.08 -2.43 -1.08; Al 2.09 -1.24 -1.67"}, "the highest saddle, in r²SCAN": {"on a hop in which": "an atom of Al moves 2.7 Å", "that atom's nearest atoms' distances, Å": {"Ni": [2.44, 2.72, 2.85, 2.91], "Pt": [2.5], "Al": [2.6, 2.82, 3.15]}, "guest's nearest atoms' distances, Å": {"Al": [2.5, 2.52, 2.52, 2.58, 2.58, 2.58, 2.58], "Ni": [2.77, 2.82, 2.86, 2.88, 2.9]}, "guest's Bader charge, e": -2.82, "guest's Bader volume, Å³": 27.9, "guest's moment, μB": 0.0, "relaxation volume, Å³": -5.8, "atoms around the guest (x y z from it, Å)": "Al -1.12 2.19 0.47; Al 2.11 1.19 -0.69; Al -2.05 -1.25 0.78; Al -0.06 -0.02 2.58; Al 0.03 -0.08 -2.58; Al 2.11 -1.26 0.79; Al 0.03 -2.48 -0.72; Ni 0.04 2.19 -1.68; Ni -1.93 -1.23 -1.66; Ni 2.00 1.04 1.76; Ni 2.01 -1.21 -1.68; Ni 0.01 -2.32 1.75"}, "path": {"about": "Energies here are r²SCAN's with the quicker settings, over form A, which is the lowest with the final ones. These hops can be repeated without end, and each round advances the guest by 4.0 Å along [0 1 0] on average.", "forms": {"A": {"energy, eV": 0.0, "form": "The guest is on a site of Al, 0.15 Å from its centre. Empty or shared site: Ni (2.4 Å from the guest). An atom of Ni (3.9 Å from the guest) stands on a site of Al."}, "B": {"energy, eV": 0.65, "form": "The guest lies off the sites, 2.35 Å from the nearest. Empty or shared sites: Al (2.4 Å from the guest), Ni (2.9 Å from the guest). An atom of Ni (4.6 Å from the guest) stands on a site of Al."}, "C": {"energy, eV": 0.9, "form": "The guest lies off the sites, 2.37 Å from the nearest. Empty or shared sites: Al (2.4 Å from the guest), Ni (2.9 Å from the guest). An atom of Ni (4.8 Å from the guest) stands on a site of Al."}, "D": {"energy, eV": 0.5, "form": "The guest is on a site of Al, 0.07 Å from its centre. Empty site: Al (4.0 Å from the guest)."}, "E": {"energy, eV": 0.57, "form": "The guest is on a site of Al, 0.05 Å from its centre. Empty site: Al (4.8 Å from the guest)."}}, "hops": [{"from": "A", "to": "B", "in which": "the guest moves 2.27 Å", "top, eV": 1.39}, {"from": "B", "to": "C", "in which": "an atom of Al moves 2.7 Å", "top, eV": 1.43}, {"from": "C", "to": "B", "in which": "an atom of Al moves 2.7 Å", "top, eV": 1.43}, {"from": "B", "to": "A", "in which": "the guest moves 2.27 Å", "top, eV": 1.39}, {"from": "A", "to": "D", "in which": "an atom of Ni moves 2.57 Å", "top, eV": 1.41}, {"from": "D", "to": "E", "in which": "an atom of Al moves 2.41 Å", "top, eV": 1.19}, {"from": "E", "to": "D", "in which": "an atom of Al moves 2.41 Å", "top, eV": 1.19}, {"from": "D", "to": "A", "in which": "an atom of Ni moves 2.57 Å", "top, eV": 1.41}]}, "notes_on_the_results": {"doubts": ["A host atom's hop limits the path, and atoms can take wrong sites well under its top. Cycles with two host atoms on wrong sites weren't tried, so the barrier is an upper bound.", "The host's atoms are arranged otherwise in the lowest pair than round the lone vacancy. The other methods take r²SCAN's choice for each, which may itself make their binding energies differ."]}, "run_times": ["r²SCAN relaxation of the perfect supercell, in our DFT code (90 atoms): 26 s on 16 vCPUs (AMD EPYC).", "r²SCAN single points at the full cutoff, on the fine mesh with a search for lower electronic states, and on the coarse mesh, in our DFT code, 10 runs (89 to 90 atoms): 26 to 34 s each on one H100.", "single points in PBEsol, RPBE, optB86b-vdW, in our DFT code, 4 runs (89 to 90 atoms): 12 to 29 s each on one H100.", "relaxations of a reference crystal or molecule in each functional, in our DFT code, 8 runs (1 to 5 atoms): 6 to 53 s each on 8 vCPUs (AMD EPYC, AMD EPYC 9755).", "a search for forms and paths with the learned potential PET-MAD-S 1.6, which only proposes structures (89 atoms): 1,921 s on 8 vCPUs (AMD EPYC).", "a stretch of the search for the lowest path, which is many r²SCAN relaxations and elastic bands, in our DFT code (89 atoms): 152 s on one H100.", "a search for single sites' forms with the learned potential PET-MAD-S 1.6, which only proposes structures, 2 runs (89 to 90 atoms): 89 to 449 s each on 4 vCPUs (AMD EPYC, Intel Xeon).", "r²SCAN relaxations of one site, in our DFT code, 2 runs (89 to 90 atoms): 64 to 208 s each on 8 vCPUs (AMD EPYC, AMD EPYC 9755)."]}